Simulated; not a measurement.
{"formula": "Tl2AlCr2Te6", "space_group": "C2/m", "property": "Bader charges", "method": {"name": "r²SCAN+rVV10, with Bader's analysis of the density", "program": "our DFT code", "known_error": "In our tests on over 100 crystals, our DFT code's and VASP's mean charges of an element differed by 0.01 e in the median, and by about 0.3 e at most, in perchlorates, where our DFT code's match a calculation with all the electrons."}, "notes": ["A Bader charge is not an oxidation state: in a salt it's usually smaller, and in an alloy it also counts how the atoms share the space.", "Our own script averages the atoms' charges, and gives any maximum of the density on a bond between two like atoms of a non-metal or metalloid to those atoms.", "Electrons between the atoms, as in an electride, count as an atom's unless the density has a maximum there.", "The values leave out spin–orbit coupling.", "The remaining notes are on the crystal's structure and ground state.", "r²SCAN+rVV10 can give a metal moments that are too large, or that the real one lacks, and can choose the wrong order."], "caution": "The crystal's structure or ground state is in some doubt; see the notes after the results.", "structure": {"cell": {"a": 6.936, "b": 12.122, "c": 8.1, "beta": 106.83}, "sites": [["Tl", "4g", 0, 0.1639, 0], ["Al", "2c", 0, 0, 0.5], ["Cr", "4h", 0, 0.3293, 0.5], ["Te", "4i", 0.2746, 0, 0.3106], ["Te", "8j", 0.2343, 0.1674, 0.6944]], "relaxed_in": "r²SCAN+rVV10", "starting_structure": "a calculated one from the Alexandria database"}, "values": {"mean_charges_e": {"Tl": 0.47, "Al": 1.94, "Cr": 1.01, "Te": -0.82}, "mean_basin_volumes_Å3": {"Tl": 30.8, "Al": 7.5, "Cr": 12.4, "Te": 38.1}}, "ground_state": {"method": "r²SCAN+rVV10", "program": "our DFT code", "energy_above_hull_meV_per_atom": 56, "magnetic_order": "ferromagnetic", "kind_of_order_is_decided_in_this_method": false}, "notes_on_the_results": {"notes": ["The remaining notes are on the crystal's structure and ground state.", "The magnetic order is undecided, since the lowest states are too close to rank with confidence."]}, "run_times": {"this_property": ["Our DFT code, r²SCAN+rVV10 single point with Bader charges (11 atoms, 294 k-points, spin-polarised): 70 s on 16 vCPUs (Intel Xeon)."]}}